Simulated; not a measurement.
{"formula": "K2MgBr6", "space_group": "C2/m", "property": "optical response and colour of a metal", "method": {"name": "r²SCAN+rVV10", "program": "dft", "known_error": "In our tests on 21 metals, its reflectance near 633 nm missed the measured one by 4 percentage points in the median, but by 19 to 28 in copper, TiN and AuAl₂, and in an earlier test by 38 in VN."}, "notes": ["The spectrum is that of independent particles, without local fields or spin–orbit coupling. The free electrons' damping isn't calculated, but taken as 0.1 eV. The transitions between bands are smeared by 0.1 eV, and their lifetimes, which would smooth peaks and dips, are left out.", "The lowest plasmon is taken as the first energy at which ε₁ rises through zero with an ε₂ under 2, or under 5 if that zero is sharp. The strongest peak of energy loss can lie far higher."], "caution": "Some of these results are doubtful; see the notes after them.", "values": {"unscreened_plasma_energy_of_free_electrons_eV": 3.51, "least_unscreened_plasma_energy_over_polarisations_eV": 0.04, "polarisation_of_plasmon_and_onset": "in the direction in which the crystal conducts best", "lowest_plasmon_eV": 3.69, "interband_onset_eV": 7.28, "width_of_clear_window_above_plasmon_eV": 3.59, "reflectance_percent": {"450 nm": 34, "550 nm": 35, "633 nm": 36, "650 nm": 36}, "permittivity_at_633_nm": {"ε1": -0.29, "ε2": 0.32}, "interband_ε2": {"0.5 eV": 0.0, "0.75 eV": 0.03, "1 eV": 0.31, "1.25 eV": 0.2, "1.5 eV": 0.18, "2 eV": 0.16, "3 eV": 0.06, "5 eV": 0.12}, "plasmonic_quality_−ε1/ε2_at_633_nm": 0.9, "colour_CIELAB": {"L*": 66, "a*": 0, "b*": 1, "C*": 1}, "sunlight_absorbed_by_an_opaque_piece_percent": 64, "daylight_through_a_10_nm_film_percent": 83, "width_of_hyperbolic_range_eV": 3.33, "absorption_of_a_small_sphere_in_water_um2_per_um3": {"400 to 700 nm": 38, "700 to 1350 nm": 0.8}, "mean_interband_ε2_from_800_to_2500_nm": 0.16}, "structure": {"cell": {"a": 13.318, "b": 5.847, "c": 7.49, "beta": 104.33}, "sites": [["K", "4i", 0.3345, 0, 0.2778], ["Mg", "2a", 0, 0, 0], ["Br", "4i", 0.1622, 0, 0.8819], ["Br", "8j", 0.0982, 0.2527, 0.3035]], "relaxed_in": "r²SCAN+rVV10", "starting_structure": "a calculated one from the Alexandria database"}, "ground_state": {"method": "r²SCAN+rVV10", "program": "dft", "energy_above_hull_meV_per_atom": 110, "magnetic_order": "none"}, "notes_on_the_results": {"notes": ["A reflectance is a flat surface's at normal incidence, and the colour is that of its mirror reflection in daylight. They and ε are means over polarisations. The film is free-standing, and the sunlight is AM1.5G. The sphere is far smaller than the wavelength, and a value for a range is a mean over photon energy.", "The crystal is so anisotropic that the film is calculated from the whole tensor of ε, and not from its mean. The film's value is the daylight that passes through flat grains which are much wider than the wavelength, averaged over all their orientations, for unpolarised light that falls face on. A single crystal 10 nm thick would pass 57 to 98%, depending on its orientation. A film whose grains are far smaller than its thickness would pass 76%, by Bruggeman's effective medium. We haven't tested either model of the grains against a measured film, and grains of a size between them can give a value outside both.", "The free electrons' plasma energy is 3.51 eV (6.1 along b, 0.1 at 44° from c and 0.0 at 30° from a). The plasmon is given for light polarised in the direction in which the crystal conducts best. With the transitions between bands, the lowest plasmon lies at 3.69 eV, where that polarisation's ε₁ rises through zero and ε₂, with the free electrons' part, is 0.11.", "Up to 8 eV, the mean ε₂ of the transitions between bands has a local peak of 0.30 at 1.0 eV. For light polarised in the direction in which the crystal conducts best, the ε₂ of the transitions between bands first reaches 1 at 7.28 eV. It stays under 1 from the plasmon up to 7.28 eV, which is a clear window of 3.59 eV.", "At 633 nm, by axis, ε is −7.0 + 0.86i along b, 3.0 + 0.07i at 26° from a and 3.1 + 0.05i at 40° from c. Depending on the polarisation, the reflectance runs from 7 to 92%, a contrast of 85 points.", "Between 0.5 and 5 eV, a small sphere of it in water absorbs with its most prominent peak at 2.48 eV, where its cross-section for each volume is 181 μm² per μm³ and ε is −3.5 + 0.49i for the polarisation that absorbs most. The sphere's plasmon needs ε₁ near −3.5 and a small ε₂.", "From 0.3 eV, the lowest energy that is looked at, to 3.63 eV the crystal is hyperbolic: ε₁ is negative for one polarisation and positive for another, and in both larger in size than ε₂. The loss matters least at 1.44 eV, where ε is −15 + 1.6i along b and 3.0 + 0.05i at 34° from a. Its upper end is set by the negative ε₁, and just beyond it ε is −0.10 + 0.11i along b.", "Its free electrons move almost only along one direction. Such a metal often opens a gap by a Peierls distortion, which needs a larger cell or less symmetry than the relaxation allows.", "The remaining notes are on the crystal's structure and ground state.", "In our runs, under 1% of the halogen-rich crystals that began from a measured structure were metals without moments. So the real crystal may distort, split its valences or take moments, and have a gap, though HSE06 seldom opened one in such a metal's own structure."]}, "run_times": {"this_property": ["r²SCAN+rVV10 single point with independent-particle optics (9 atoms, 240 k-points, 60-point k-mesh for the optics, 112 bands, k·p interpolation between the k-points): 12 s on 16 vCPUs (AMD EPYC)."]}}